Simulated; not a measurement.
{"formula": "Y5Ir2Te2", "space_group": "Cmce", "property": "orbital make-up of the electronic states", "method": {"name": "r²SCAN+rVV10, with Löwdin's projections of the states", "program": "our DFT code", "known_error": "In our tests on 61 crystals, our DFT code and VASP agreed within 0.05 eV on a centre and 1 point on a share nine times in ten, but another choice of orbitals often changes a share by 10 to 60% of itself, and typically moves a centre by 0.1 eV, or by 0.3 for an early metal's d and 0.7 for a metal's p."}, "notes": ["Our DFT code projects the states on free atoms' orbitals, made orthogonal by Löwdin's method, and our own script averages over energy, so counts and shares are approximate.", "A shell's centre is the mean energy of the middle 80% of its filled states, over all its element's atoms, and its marks are the means around their 10% and 90% points. Its count includes its share of the bonds, so a formally empty shell has one too.", "Energies are from the Fermi level, and states are counted down to −12 eV, or −17 for Y 4d, Te 5s and Te 5p. A shell may have gaps between its marks, so its centre is a mean and needn't be a level. Weight in a distant band can pull a mark far out, and the centre too.", "Densities of states are of both spins, and are converged to about 5%, except beside narrow peaks and in dips. Those at the Fermi level are averaged over about 0.1 eV, so beside a steep edge they take in its tail.", "The rest of the states lies in shells that aren't named, such as most elements' outer s, or in no orbital, as between the atoms. Most metals' empty p shells aren't projected on, so their neighbours' counts and shares take in part of that weight.", "The d shell of Y is wide enough to take in part of the neighbours' states, so its weight in the filled states and at the Fermi level can be too high.", "These states are calculated without spin–orbit coupling, which would split Ir 5d and Te 5p."], "caution": "The crystal's structure or ground state is in some doubt; see the notes after the results.", "structure": {"cell": {"a": 15.602, "b": 7.735, "c": 7.708}, "sites": [["Y", "4a", 0, 0, 0], ["Y", "16g", 0.1175, 0.1603, 0.3412], ["Ir", "8f", 0, 0.139, 0.6379], ["Te", "8d", 0.2092, 0, 0]], "relaxed_in": "r²SCAN+rVV10", "starting_structure": "a calculated one from the Alexandria database"}, "values": {"filled_shells": {"Y 4d": {"electrons_per_atom": 2.0, "centre_eV": -2.58, "lower_mark_eV": -5.4, "upper_mark_eV": -0.3}, "Ir 5d": {"electrons_per_atom": 8.1, "centre_eV": -2.61, "lower_mark_eV": -3.5, "upper_mark_eV": -1.7}, "Te 5s": {"electrons_per_atom": 1.7, "centre_eV": -12.2, "lower_mark_eV": -12.5, "upper_mark_eV": -11.0}, "Te 5p": {"electrons_per_atom": 4.6, "centre_eV": -3.86, "lower_mark_eV": -5.1, "upper_mark_eV": -2.2}}, "states_at_the_fermi_level_per_eV_per_atom": 0.46, "mean_states_per_eV_per_atom_in_ranges_from_the_fermi_level": {"−1.5 to 0 eV": 0.41, "−0.3 to 0 eV": 0.53, "0 to 0.3 eV": 0.72, "0 to 1.5 eV": 0.69}, "shares_at_the_fermi_level_percent": {"Y 4d": 70, "Ir 5d": 7, "Te 5p": 4, "the rest": 19}, "states_at_the_fermi_level_per_eV_per_atom_of_its_element": {"Y 4d": 0.58, "Ir 5d": 0.14, "Te 5s": 0.007, "Te 5p": 0.081}}, "ground_state": {"method": "r²SCAN+rVV10", "program": "our DFT code", "energy_above_hull_meV_per_atom": 12, "magnetic_order": "ferromagnetic", "kind_of_order_is_decided_in_this_method": false}, "notes_on_the_results": {"notes": ["Within 1.5 eV of the Fermi level the density of states, per eV and atom and averaged over about 0.1 eV, is highest (1.04) at the upper end of that range. Within 1.5 eV of the Fermi level it is lowest (0.018) at −1.20 eV.", "The remaining notes are on the crystal's structure and ground state.", "The magnetic order is undecided, since a rougher run with opposed spins, which are slight within the atomic spheres, ended near or below parallel spins and wasn't followed up. DFT often gives a metal weak moments that the real one lacks, so this one's may not be real.", "Spin–orbit coupling takes the ground state's density of states at the Fermi level from 0.46 to 0.64 per eV per atom. So large a change may come from a sharp peak, and is then unreliable."]}, "run_times": {"this_property": ["Our DFT code, r²SCAN+rVV10 single point with density of states (18 atoms, 5×5×5 k-mesh, 900-point k-mesh for the density of states, spin-polarised): 1.7 min on 16 vCPUs (AMD EPYC)."]}}